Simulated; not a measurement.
{"material": "amorphous SiO₂/largely crystalline HfO₂ with an oxide layer of 75% C and 25% La", "family": "dipole layers between amorphous silica and largely crystalline hafnia", "design": {"dopant": "La", "codopant": "C", "share": 75}, "added_cations_1e14_per_cm2": {"C": 5.44, "La": 1.81}, "method": "Learned potentials made this structure. NEP89 quenched the two films, and PET-MAD relaxed them, and then, with every mass set to 25 u, melted the middle of the stack at 5000 K, held it at 3200 K for 4.5 ps, cooled it to 1400 K in 9 ps and then to 100 K, and relaxed it. r²SCAN at 500 eV (PAW, Γ point, dipole correction) then relaxed it for up to 12 steps, towards 0.12 eV/Å. Atoms tagged 0 stayed where the potentials put them, and those tagged 2 moved as one body. The undoped stacks' and crystalline oxides' values were calculated beforehand in the DFT code, with the same PAW files. A threshold shift is the vacuum step of a blank, which is the same stack with a layer of HfO₂, less this stack's. In trials with C alone, no chain of bonds joined the silica to the hafnia in 12 of 16 cells. The shift of such a cell is that of two separate faces with the oxide between them, and not of a bonded gate stack. About half of the carbon was free CO₂.", "check_against_measurements": "This method missed its check: for six elements, differences between mean shifts were 0.32 V off, where 0.25 was allowed and predicting no change gives 0.44. That supports a large change's direction, and not its size. The other quantities are unchecked.", "limits": "There is no silicon channel, gate metal or fixed charge, and the layer was put at the interface by hand. The potentials have no explicit long-range electrostatics. PET-MAD's energies favour large dipoles more than r²SCAN's do, so it probably exaggerates differences between layers. The slab's free faces can set its gap. The melt's height is fixed by an assumed volume for each oxide, which the added thickness mostly repeats.", "note": "This is one small glass. Its step scatters from glass to glass by 0.6 to 1.2 V, depending on the layer, so only the mean of many is a prediction. A state's shares are as the DFT code divides it among the atoms, and another division would give other shares.", "zero_of_the_shifts": "The blank only adds HfO₂ to HfO₂, which should shift nothing, yet its vacuum step lies 0.26 ± 0.05 V from that of the stack with no layer, for an unknown cause. So the zero of these shifts is unsure by about that much, and those from the blank were mostly more negative than the measured ones.", "r2SCAN": {"vacuum_step_hafnia_less_silica_eV": -1.171, "slab_gap_eV": 4.044, "highest_filled_state_shares": {"O": 0.95, "Si": 0.0, "Hf": 0.01, "C": 0.02, "La": 0.02}, "lowest_empty_state_shares": {"O": 0.39, "Si": 0.0, "Hf": 0.61, "C": 0.0, "La": 0.0}, "threshold_shift_V": -0.373, "largest_force_left_eV_per_angstrom": 0.405, "dopants": {"C": {"effective_coordination_number": 2.47, "oxygen_bond_angstrom": 1.222, "share_of_its_oxygens_on_Si": 0.07, "share_of_its_oxygens_on_Hf": 0.27}, "La": {"effective_coordination_number": 4.65, "oxygen_bond_angstrom": 2.371, "share_of_its_oxygens_on_Si": 0.3, "share_of_its_oxygens_on_Hf": 0.4}}, "Si_O_Si_bridges": 46, "oxygens_on_one_Si": 4, "O_O_bonds": 0}, "structure_from_the_learned_potentials": {"cell_angstrom": [10.5, 10.5, 30.0], "elements": "O Si Si Si O O O Si O O O O O O O Si O O Si Si O O Si O O Si O O Si O Si O Si O Si O O O Si O O O O O Si Si O O O Si O O O O Si O O Si O O O O O Si O Si O Si Si Si O O O O O Hf O Hf O O Hf Hf Hf Hf Hf O O O Hf O O O O Hf O Hf O O O O O O O O O O O O O Hf O Hf Hf O Hf Hf O O O O Hf Hf O O O Hf O O Hf O Hf Hf Hf O O O Hf O O O O Hf O O O O O C C C C O O O O La O O O La O O O O O C C", "tags": "11101010011010101100010010001110100001111110111101101010100001010011101011112111111121212122222122121222122212212221111121112221112222112212212111111111111111111111111", "positions_angstrom": [[10.435, 8.145, 12.439], [6.509, 9.238, 10.376], [1.341, 7.411, 11.878], [6.634, 8.382, 7.378], [6.322, 1.733, 12.568], [3.826, 2.789, 8.693], [5.279, 7.528, 13.138], [9.465, 2.589, 8.146], [0.504, 2.255, 7.682], [7.999, 7.151, 13.06], [1.197, 7.537, 10.263], [0.215, 10.23, 7.639], [5.14, 8.41, 10.771], [9.564, 5.928, 5.958], [6.065, 0.28, 10.563], [0.152, 10.073, 6.004], [0.452, 3.112, 11.577], [7.58, 3.588, 11.105], [8.408, 1.641, 5.709], [4.251, 2.934, 7.153], [5.741, 6.997, 7.38], [4.463, 10.116, 12.614], [5.97, 5.375, 7.301], [7.142, 5.053, 6.237], [6.489, 5.939, 11.346], [5.689, 0.572, 5.971], [8.088, 7.968, 6.835], [10.138, 7.206, 8.269], [10.234, 1.878, 10.793], [1.306, 5.778, 12.162], [6.487, 4.604, 10.416], [8.391, 1.663, 7.344], [3.843, 3.056, 10.285], [6.766, 9.087, 8.82], [2.854, 0.858, 6.017], [1.548, 0.157, 5.345], [4.211, 0.313, 5.301], [0.89, 0.982, 9.94], [10.47, 6.621, 9.688], [6.386, 5.355, 14.102], [5.108, 3.883, 10.737], [7.876, 8.946, 11.232], [2.624, 4.0, 10.677], [4.683, 4.481, 6.854], [8.876, 7.803, 11.875], [4.379, 8.5, 12.216], [10.427, 6.514, 15.143], [9.245, 2.402, 9.668], [3.076, 2.492, 6.092], [7.78, 2.408, 12.228], [0.423, 5.068, 9.792], [6.43, 4.784, 8.737], [9.172, 6.775, 10.648], [9.149, 4.119, 7.749], [6.51, 6.424, 12.944], [2.651, 0.53, 7.627], [2.755, 8.137, 12.306], [9.586, 7.378, 6.735], [9.504, 0.503, 5.31], [8.792, 3.213, 5.31], [6.974, 1.133, 5.12], [3.906, 1.705, 11.219], [6.045, 9.573, 6.465], [5.192, 0.863, 11.789], [5.433, 1.809, 7.008], [8.686, 4.574, 6.255], [9.043, 1.376, 11.815], [9.56, 2.829, 14.62], [1.184, 4.502, 11.12], [1.196, 0.878, 8.261], [8.268, 3.032, 13.646], [10.424, 8.464, 5.838], [8.432, 2.983, 21.138], [7.031, 5.461, 19.901], [1.396, 2.569, 21.229], [6.743, 9.014, 20.766], [10.153, 1.237, 23.065], [3.094, 3.781, 20.767], [4.964, 7.788, 21.244], [6.706, 7.89, 19.041], [4.726, 1.38, 19.306], [10.265, 3.71, 20.711], [1.234, 6.747, 19.452], [8.41, 6.703, 19.119], [6.653, 5.016, 24.453], [3.093, 2.663, 19.089], [4.904, 8.968, 24.818], [9.859, 5.414, 19.764], [4.904, 7.6, 23.347], [4.02, 0.882, 15.222], [3.148, 3.765, 22.867], [6.653, 6.483, 23.059], [10.156, 3.765, 22.87], [10.152, 5.014, 24.456], [3.151, 1.236, 23.062], [9.918, 9.308, 20.763], [4.9, 3.718, 24.818], [1.405, 8.964, 24.819], [5.203, 10.146, 20.208], [10.152, 6.484, 23.063], [10.046, 7.991, 19.201], [1.405, 3.718, 24.83], [1.402, 0.907, 24.88], [8.403, 0.911, 24.879], [6.282, 2.599, 19.066], [8.399, 6.162, 24.877], [6.66, 3.763, 22.87], [4.904, 0.909, 24.872], [4.667, 4.95, 20.429], [4.903, 2.35, 23.346], [6.66, 9.013, 22.864], [1.445, 1.272, 18.961], [1.402, 7.599, 23.344], [1.402, 6.161, 24.877], [8.403, 7.601, 23.345], [10.287, 4.493, 17.404], [0.168, 3.035, 18.787], [1.422, 9.709, 18.065], [1.418, 8.186, 21.129], [3.23, 7.458, 19.294], [10.153, 10.261, 24.45], [3.338, 8.973, 20.699], [5.333, 5.617, 17.528], [7.783, 0.373, 16.59], [3.154, 6.485, 23.063], [6.655, 10.264, 24.449], [10.155, 9.014, 22.863], [4.829, 2.476, 21.231], [6.538, 3.697, 20.654], [8.39, 7.7, 21.214], [1.402, 2.352, 23.354], [8.405, 2.354, 23.351], [3.152, 10.261, 24.449], [8.408, 3.719, 24.828], [3.247, 6.969, 15.29], [1.553, 9.477, 15.826], [3.152, 5.013, 24.454], [6.656, 1.235, 23.059], [4.6, 8.324, 16.598], [4.904, 6.161, 24.88], [8.406, 8.968, 24.82], [5.154, 6.476, 19.202], [3.152, 9.013, 22.862], [1.505, 0.989, 16.816], [4.548, 0.865, 17.365], [0.137, 0.467, 20.104], [7.2, 10.035, 14.508], [7.499, 10.443, 15.552], [3.923, 7.64, 15.945], [4.652, 1.419, 16.183], [1.488, 10.155, 16.885], [9.197, 8.317, 15.91], [10.308, 1.426, 14.506], [8.581, 5.642, 17.426], [1.081, 5.946, 17.716], [1.945, 0.72, 14.245], [1.334, 3.895, 16.092], [2.295, 3.097, 14.259], [5.382, 2.435, 16.02], [6.666, 4.391, 16.141], [0.234, 3.959, 14.156], [1.656, 5.154, 20.635], [2.893, 0.271, 19.959], [9.072, 3.375, 16.072], [8.191, 10.278, 20.695], [9.822, 7.425, 15.522], [1.344, 3.666, 14.845]]}, "structure_after_r2SCAN": {"cell_angstrom": [10.5, 10.5, 30.0], "elements": "O Si Si Si O O O Si O O O O O O O Si O O Si Si O O Si O O Si O O Si O Si O Si O Si O O O Si O O O O O Si Si O O O Si O O O O Si O O Si O O O O O Si O Si O Si Si Si O O O O O Hf O Hf O O Hf Hf Hf Hf Hf O O O Hf O O O O Hf O Hf O O O O O O O O O O O O O Hf O Hf Hf O Hf Hf O O O O Hf Hf O O O Hf O O Hf O Hf Hf Hf O O O Hf O O O O Hf O O O O O C C C C O O O O La O O O La O O O O O C C", "tags": "11101010011010101100010010001110100001111110111101101010100001010011101011112111111121212122222122121222122212212221111121112221112222112212212111111111111111111111111", "positions_angstrom": [[10.488, 8.139, 12.393], [6.574, 9.226, 10.383], [1.402, 7.422, 11.856], [6.634, 8.382, 7.378], [6.399, 1.754, 12.59], [3.826, 2.789, 8.693], [5.342, 7.512, 13.13], [9.465, 2.589, 8.146], [0.504, 2.255, 7.682], [8.051, 7.109, 13.02], [1.259, 7.552, 10.237], [0.215, 10.23, 7.639], [5.192, 8.424, 10.773], [9.564, 5.928, 5.958], [6.181, 0.277, 10.597], [0.152, 10.073, 6.004], [0.471, 3.144, 11.528], [7.661, 3.639, 11.151], [8.408, 1.641, 5.709], [4.251, 2.934, 7.153], [5.741, 6.997, 7.38], [4.566, 10.108, 12.632], [5.97, 5.375, 7.301], [7.142, 5.053, 6.237], [6.486, 5.958, 11.281], [5.689, 0.572, 5.971], [8.088, 7.968, 6.835], [10.138, 7.206, 8.269], [10.256, 1.889, 10.788], [1.383, 5.792, 12.119], [6.537, 4.592, 10.41], [8.391, 1.663, 7.344], [3.905, 3.018, 10.293], [6.766, 9.087, 8.82], [2.854, 0.858, 6.017], [1.548, 0.157, 5.345], [4.211, 0.313, 5.301], [0.904, 0.986, 9.933], [10.549, 6.609, 9.666], [6.446, 5.265, 13.976], [5.214, 3.776, 10.725], [7.952, 8.899, 11.194], [2.714, 3.972, 10.721], [4.683, 4.481, 6.854], [8.946, 7.76, 11.85], [4.446, 8.493, 12.22], [10.957, 6.776, 14.936], [9.251, 2.393, 9.663], [3.076, 2.492, 6.092], [7.856, 2.434, 12.251], [0.562, 5.073, 9.736], [6.43, 4.784, 8.737], [9.258, 6.708, 10.647], [9.149, 4.119, 7.749], [6.559, 6.398, 12.889], [2.651, 0.53, 7.627], [2.823, 8.145, 12.284], [9.586, 7.378, 6.735], [9.504, 0.503, 5.31], [8.792, 3.213, 5.31], [6.974, 1.133, 5.12], [3.978, 1.656, 11.22], [6.045, 9.573, 6.465], [5.294, 0.862, 11.804], [5.433, 1.809, 7.008], [8.686, 4.574, 6.255], [9.073, 1.377, 11.804], [9.791, 2.765, 14.532], [1.267, 4.504, 11.101], [1.196, 0.878, 8.261], [8.416, 3.013, 13.671], [10.424, 8.464, 5.838], [8.844, 2.68, 21.007], [7.437, 5.155, 19.74], [1.818, 2.239, 21.093], [7.171, 8.733, 20.627], [10.572, 0.923, 22.922], [3.505, 3.451, 20.632], [5.39, 7.484, 21.098], [7.117, 7.602, 18.906], [5.152, 1.075, 19.153], [10.684, 3.369, 20.557], [1.678, 6.428, 19.306], [8.82, 6.428, 18.98], [7.072, 4.702, 24.311], [3.51, 2.342, 18.95], [5.324, 8.654, 24.675], [10.227, 5.017, 19.517], [5.324, 7.286, 23.205], [4.356, 1.03, 15.092], [3.568, 3.451, 22.725], [7.072, 6.169, 22.916], [10.576, 3.451, 22.728], [10.572, 4.7, 24.314], [3.57, 0.922, 22.92], [10.359, 8.981, 20.627], [5.32, 3.404, 24.676], [1.825, 8.65, 24.677], [5.627, 9.862, 20.104], [10.571, 6.17, 22.92], [10.5, 7.652, 19.082], [1.824, 3.403, 24.688], [1.822, 0.593, 24.737], [8.822, 0.597, 24.736], [6.705, 2.294, 18.95], [8.819, 5.848, 24.734], [7.079, 3.449, 22.728], [5.323, 0.595, 24.729], [5.074, 4.633, 20.315], [5.323, 2.035, 23.204], [7.08, 8.699, 22.722], [1.861, 0.952, 18.765], [1.822, 7.285, 23.202], [1.821, 5.847, 24.735], [8.823, 7.287, 23.203], [10.625, 4.213, 17.343], [0.584, 2.687, 18.654], [1.828, 9.467, 17.724], [1.846, 7.851, 21.004], [3.641, 7.159, 19.169], [10.572, 9.947, 24.308], [3.759, 8.673, 20.563], [5.675, 5.392, 17.408], [8.154, 0.077, 17.084], [3.574, 6.171, 22.92], [7.075, 9.95, 24.307], [10.574, 8.699, 22.721], [5.234, 2.154, 21.085], [6.949, 3.394, 20.517], [8.807, 7.377, 21.062], [1.822, 2.038, 23.211], [8.824, 2.039, 23.209], [3.572, 9.946, 24.307], [8.828, 3.405, 24.686], [3.443, 6.319, 15.245], [1.964, 9.418, 15.466], [3.571, 4.699, 24.312], [7.076, 0.921, 22.917], [4.688, 8.005, 16.249], [5.324, 5.847, 24.738], [8.826, 8.653, 24.678], [5.573, 6.176, 19.117], [3.572, 8.698, 22.72], [1.855, 0.838, 16.602], [4.994, 0.637, 17.18], [0.617, 0.098, 19.943], [7.653, 10.106, 14.858], [7.906, 10.339, 15.972], [4.064, 7.155, 15.752], [5.126, 1.314, 16.064], [1.88, 10.004, 16.579], [9.704, 8.268, 16.202], [10.63, 1.446, 14.246], [8.99, 5.47, 17.234], [1.466, 5.643, 17.576], [2.321, 0.866, 14.079], [1.62, 3.674, 15.919], [2.434, 3.323, 13.878], [6.016, 2.202, 15.966], [7.042, 4.31, 15.955], [0.326, 4.046, 14.14], [2.038, 4.811, 20.478], [3.325, -0.088, 19.715], [9.364, 3.1, 16.06], [8.643, 9.961, 20.579], [10.343, 7.528, 15.569], [1.529, 3.706, 14.65]]}, "run_times": ["melt and quench of 2 cells with the learned potential PET-MAD, 64 runs (167 atoms): 2,798 to 6,594 s each on 4 vCPUs (AMD EPYC, Intel Xeon).", "r²SCAN relaxation, 121 runs (167 atoms): 194 to 1,022 s each on 16 vCPUs (AMD EPYC, Intel Xeon).", "HSE06 single point, 4 runs (167 atoms): 457 to 934 s each on 16 vCPUs (AMD EPYC, Intel Xeon)."]}